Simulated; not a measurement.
{"property": "adsorption energy", "adsorbate": "Hacac", "adsorbate_name": "acetylacetone (enol)", "adsorbate_formula": "C5H8O2", "surface": "Ir(111), with a quarter layer of O in fcc hollows (2×2)", "series": ["Adsorption of the β-diketones on Ir(111), with a quarter layer of O in fcc hollows (2×2), changing the end groups", "Adsorption of Hacac on metals with adsorbed O, changing the metal, with its usual cover of O"], "definition": "The energy of the slab with one adsorbate, less those of the relaxed clean slab and the free adsorbate, so that a negative one means binding. It has no zero-point, thermal or spin–orbit term.", "method": "Plane-wave PAW DFT, with a dipole correction and Gaussian smearing of 0.2 eV, extrapolated to none. r²SCAN+rVV10 relaxed the slabs at a cutoff of 570 eV with a shifted 2×2 mesh, and their energies are single points with a shifted 3×3 mesh. rev-vdW-DF2 and vdW-DF2 each relaxed the lowest structure and its references again, with no search of its own (so a looser form may be lower in it) and with the slab scaled to its own lattice, at 510 eV (570 for vdW-DF2). The free adsorbate is in a box, at Γ with 0.01 eV of smearing, relaxed from a conformer that the learned potential OrbMol chose. The DFT code's cutoffs are the middle of a smooth edge, and its single points have its search for lower electronic states. The slab's runs have no spin.", "slab": "The slab was cut from the bulk crystal, with 4 atomic layers. The lowest 2 are held at the bulk's places. Its cell has 64 Ir and 4 O, and one adsorbate on one side, which is 0.98 per nm².", "search": "The learned potential PET-MAD with D3 and another learned potential proposed poses from 240 starts and 48 further moves. DFT took a few steps in 10 trials, and went on to relax 3. The search was for the whole molecule, and didn't look for its reactions, whose products may lie much lower. Starts were put in contact, so a barrier may lie between the gas and a structure here.", "known_errors": "This sort of face wasn't checked against measurements. On others r²SCAN+rVV10 mostly bound small adsorbates too strongly, with mean errors of 23% for atoms, radicals and CO on bare metals, 31% for other molecules there and 41% on bare conducting compounds. Against the RPA on its own structures, on Cu, Ru, Mo and TiN, r²SCAN+rVV10 bound molecules more strongly by 0.42 eV on average (44%, in 38 cases), and atoms and radicals by 0.45 eV (12%, in 17). rev-vdW-DF2 did so by 21% and 13%. In 70 random cases, two searches that were at least as thorough as this one differed by over 0.05 eV in five (by up to 1.2 eV, or about 50%), and in a sixth only one of them found a minimum with the molecule whole. So a lower structure is missed in a few per cent or more. In 25 cases, 1.3 to 2 times the area moved the energy by 0.02 eV on average (1%), and 0.19 at most. On ten metallic faces two more held layers moved CO's and O's energies by 0.06 eV on average (2%), and by 0.13 at most. ", "adsorption_energy_eV": {"r²SCAN+rVV10": -1.68, "rev-vdW-DF2": -1.34, "vdW-DF2": -0.37}, "agreement": "The 3 functionals agree on the sign. They span 1.31 eV, or 78% of r²SCAN+rVV10's value.", "in_r²SCAN+rVV10": {"geometry": {"about": "A bond here is a distance within 0.4 Å of the sum of two covalent radii, or 0.3 Å with H.", "binding": "1 of its C is bonded to 1 O of the surface; 1 of its C is bonded to 1 Ir of the surface; 1 of its O is bonded to 1 Ir of the surface. Within the slab 2 Ir–O bonds opened.", "bonds_to_the_surface": {"adsorbate C (which had bonds to 2 C and 1 O) to surface O (which had bonds to 3 Ir)": {"ang": [1.35], "bond_index_ICOBI": [1.08]}, "adsorbate C (which had bonds to 2 C and 1 H) to surface Ir": {"ang": [2.16], "bond_index_ICOBI": [0.56]}, "adsorbate O (which had bonds to 1 C and 1 H) to surface Ir (which had 1 O among its neighbours)": {"ang": [2.13], "bond_index_ICOBI": [0.32]}}, "height_of_its_lowest_O_over_the_outermost_O_ang": 0.68, "its_most_changed_bonds_free_and_adsorbed_ang": {"C–O": [[1.312, 1.514], [1.254, 1.235]], "C–C": [[1.376, 1.538], [1.426, 1.488], [1.486, 1.523], [1.501, 1.495]], "O–H": [[1.036, 1.013]]}, "largest_move_in_the_slab_but_for_H_ang": {"O": 1.57}, "shortest_distance_to_its_periodic_images_ang": 5.28}, "parts_of_the_energy_eV": {"straining_the_slab": 2.12, "straining_the_adsorbate": 4.1, "between_its_periodic_images_without_the_slab": 0.0, "joining_the_two_in_those_shapes": -7.9}, "rVV10's_term_within_the_whole_eV": -0.71, "bader_charges_e": {"net_on_the_adsorbate's_atoms": 0.48, "at_its_closest_bonds_before_and_after": {"adsorbate C (which had bonds to 2 C and 1 O)": [0.68, 1.01], "surface O (which had bonds to 3 Ir)": [-0.83, -1.07], "adsorbate C (which had bonds to 2 C and 1 H)": [-0.05, -0.15], "surface Ir": [-0.06, 0.07]}}, "dipole_of_the_free_adsorbate_debye": 3.12, "work_function_clean_and_covered_eV": [5.76, 4.99], "d_band_centre_of_the_clean_site_from_the_fermi_level_eV": {"Ir": -2.27}, "other_relaxed_structures": [{"binding": "1 of its C is bonded to 1 O of the surface; 1 of its O is bonded to 1 Ir of the surface; 1 of its C is bonded to 1 Ir of the surface. Within the slab 2 Ir–O bonds opened.", "closest_bonds": ["adsorbate C (which had bonds to 2 C and 1 O) to surface O (which had bonds to 3 Ir), 1.37 Å", "adsorbate O (which had bonds to 1 C) to surface Ir (which had 1 O among its neighbours), 2.05 Å"], "energy_from_the_same_zero_eV": -1.54}, {"binding": "1 of its O is bonded to 1 Ir of the surface. It donates 1 hydrogen bond.", "closest_bonds": ["adsorbate O (which had bonds to 1 C) to surface Ir, 2.16 Å"], "energy_from_the_same_zero_eV": -1.22}], "structure": {"about": "In Å, from the slab's nearest atom, with z along the outward normal.", "cell_ang": [[10.844, 0.0, 0.0], [-5.422, 9.391, 0.0], [0.0, 0.0, 29.0]], "adsorbate": ["C -1.92 4.22 1.52", "C -2.15 2.85 0.97", "O -3.22 2.26 1.19", "C -1.04 2.18 0.25", "C -1.00 0.68 0.60", "C -0.91 0.40 2.10", "O -2.33 0.11 0.15", "H -2.87 4.75 1.64", "H -1.23 4.80 0.90", "H -1.46 4.10 2.50", "H -0.08 2.63 0.53", "H -0.88 -0.68 2.24", "H 0.02 0.83 2.48", "H -1.75 0.81 2.64", "H -2.96 0.80 0.54"], "nearest_atoms_of_the_slab": ["O 0.00 0.00 0.00", "Ir -2.58 0.12 -1.96", "Ir -1.21 2.46 -1.88", "O 1.49 4.05 -0.69", "O -3.94 4.09 -0.73", "Ir 0.17 0.12 -1.98", "Ir 1.53 2.46 -1.97", "Ir -2.52 4.86 -1.95", "Ir 0.10 4.86 -1.94", "Ir -3.96 2.44 -1.96", "Ir -1.22 -2.26 -2.04", "Ir -5.26 0.15 -1.95", "Ir -3.90 -2.21 -2.01", "Ir -1.21 7.12 -1.94"]}}, "as_the_other_functionals_relaxed_it": {"rev-vdW-DF2": {"lattice_longer_by_percent": 0.6, "bond_from_its_C_to_O_ang": 1.36}, "vdW-DF2": {"lattice_longer_by_percent": 4.0, "bond_from_its_C_to_O_ang": 1.36}}, "orbital_levels_from_the_vacuum_eV": {"about": "An empty level within 1.2 eV of the vacuum is left out.", "r²SCAN+rVV10": {"free_adsorbate": {"highest_filled": -6.14, "lowest_empty": -2.11}}}, "runs_below": "They are those on the slab with its adsorbate, and any that ran out of memory. The references' had like inputs, and are left out with their warnings. The first steps were stopped after six on purpose, which the DFT code can call a failure.", "run_times": ["relaxations with a learned potential, and not DFT (83 atoms): 31 s on one shared H100.", "search for poses with the learned potential PET-MAD-S 1.6.0 and D3 (83 atoms): 1,185 s on 16 vCPUs (AMD EPYC).", "r²SCAN+rVV10 first steps from several poses in the DFT code, 3 runs (83 atoms): 771 to 1,605 s each on 8 vCPUs (AMD EPYC).", "r²SCAN+rVV10 relaxation, 2 runs (83 atoms): 258 to 534 s each on 8 vCPUs (AMD EPYC).", "r²SCAN+rVV10 single point, 3 runs (83 atoms): 463 to 1,107 s each on 8 vCPUs (AMD EPYC).", "rev-vdW-DF2 relaxation (83 atoms): 218 s on 8 vCPUs (AMD EPYC).", "rev-vdW-DF2 single point (83 atoms): 101 s on 8 vCPUs (AMD EPYC).", "vdW-DF2 relaxation (83 atoms): 429 s on 8 vCPUs (AMD EPYC).", "vdW-DF2 single point (83 atoms): 93 s on 16 vCPUs (AMD EPYC)."]}